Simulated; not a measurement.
{"formula": "NbSi2", "space_group": "P6_422", "property": "orbital make-up of the electronic states", "method": {"name": "r²SCAN, with Löwdin's projections of the states", "program": "our DFT code", "known_error": "In our tests on 61 crystals, our DFT code and VASP agreed within 0.05 eV on a centre and 1 point on a share nine times in ten, but another choice of orbitals often changes a share by 10 to 60% of itself, and typically moves a centre by 0.1 eV, or by 0.3 for an early metal's d and 0.7 for a metal's p."}, "notes": ["Our DFT code projects the states on free atoms' orbitals, made orthogonal by Löwdin's method, and our own script averages over energy, so counts and shares are approximate.", "A shell's centre is the mean energy of the middle 80% of its filled states, over all its element's atoms, and its marks are the means around their 10% and 90% points. Its count includes its share of the bonds, so a formally empty shell has one too.", "Energies are from the Fermi level, and states are counted down to −17 eV. A shell may have gaps between its marks, so its centre is a mean and needn't be a level. Weight in a distant band can pull a mark far out, and the centre too.", "Densities of states are of both spins, and are converged to about 5%, except beside narrow peaks and in dips. Those at the Fermi level are averaged over about 0.1 eV, so beside a steep edge they take in its tail.", "The rest of the states lies in shells that aren't named, such as most elements' outer s, or in no orbital, as between the atoms. Most metals' empty p shells aren't projected on, so their neighbours' counts and shares take in part of that weight."], "structure": {"cell": {"a": 4.796, "c": 6.579}, "sites": [["Nb", "3c", 0.5, 0, 0], ["Si", "6i", 0.1584, 0.3168, 0]], "relaxed_in": "r²SCAN", "starting_structure": "a calculated one from the Alexandria database"}, "values": {"filled_shells": {"Nb 4d": {"electrons_per_atom": 4.6, "centre_eV": -2.88, "lower_mark_eV": -7.4, "upper_mark_eV": -0.8}, "Si 3p": {"electrons_per_atom": 2.6, "centre_eV": -4.21, "lower_mark_eV": -9.3, "upper_mark_eV": -1.6}}, "states_at_the_fermi_level_per_eV_per_atom": 0.34, "mean_states_per_eV_per_atom_in_ranges_from_the_fermi_level": {"−1.5 to 0 eV": 0.31, "−0.3 to 0 eV": 0.33, "0 to 0.3 eV": 0.34, "0 to 1.5 eV": 0.25}, "shares_at_the_fermi_level_percent": {"Nb 4d": 72, "Si 3p": 21, "the rest": 7}, "states_at_the_fermi_level_per_eV_per_atom_of_its_element": {"Nb 4d": 0.73, "Si 3p": 0.11}}, "ground_state": {"method": "r²SCAN", "program": "our DFT code", "energy_above_hull_meV_per_atom": 0, "magnetic_order": "none"}, "notes_on_the_results": {"notes": ["Within 1.5 eV of the Fermi level the density of states, per eV and atom and averaged over about 0.1 eV, is highest (0.59) at the lower end of that range. Within 1.5 eV of the Fermi level it is lowest (0.16) at +1.25 eV."]}, "run_times": {"this_property": ["Our DFT code, r²SCAN single point with density of states (9 atoms, 486 k-points, 2,560-point k-mesh for the density of states): 10 s on 16 vCPUs (AMD EPYC)."]}}